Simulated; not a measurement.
{"material": "amorphous Sc₀.₉Lu₀.₁O₁.₅ on monolayer WS₂", "family": "amorphous insulators on monolayer channels", "design": {"channel": "WS2", "host": "Sc", "guest": "Lu", "share": 0.1, "nitrogen": 0}, "what": "one periodic stack of amorphous Sc₀.₉Lu₀.₁O₁.₅ and monolayer WS₂, with two interfaces", "formula": "Lu5Sc43W12H8O76S24", "method": "A stack is periodic, with one perfect trigonal prismatic sheet of 12 formula units between the two faces of a film of the insulator. The film was melted and quenched alone by the learned potential PET-MAD, with every mass set to 25 u, and four hydrogens on each face, which extra anions balance (two H₂O in an oxide). Restraints kept it within 21 Å, the anions apart, and each hydrogen on an anion near its face. That potential, with D3's dispersion, laid the sheet on the film and set the stack's height. Then r²SCAN+rVV10 relaxed its atoms for up to about eight steps at Γ, and r²SCAN at one other k-point lined up the sheet and the film's middle by the potentials at their atoms. The insulator's edges are medians over 6 cells of the glass alone, which PET-MAD quenched and r²SCAN relaxed. They are from PBE0 with 1/ε∞ of exact exchange, in one snapshot of PET-MAD's zero-point and 300 K vibrations. The sheet is cut from the 2H crystal, as r²SCAN+rVV10 relaxes that. Its edges are the free sheet's in HSE06, each moved as spin–orbit coupling moves r²SCAN's. The code is our DFT code, but for the crystal, the spin–orbit shifts and the glass's ε∞, which are VASP's.", "check_against_measurements": {"summary": "This method failed its check, against 20 barriers for holes by photoemission on MoS₂ and WS₂ of one or more layers. A change of insulator was 1.31 eV off (root mean square), where 0.5 was allowed and predicting no change gives 1.28. The values were 1.0 eV off, and the worst, one each of TiO₂ and ZnO, 2.5 eV. Three changes of channel on silica were 0.95 eV off, against 0.57. Six conduction edges by internal photoemission were from 0.4 eV too low to 1.4 eV too high. These figures are from before hydrogen was tethered to the anions in the melt. The channel's gap, which the barrier for electrons subtracts, is unchecked, as are the density, the permittivity and the bonds.", "properties": {}}, "caveats": ["The barriers rest on the dipoles of the film's faces, which the potential and the assumed amount of hydrogen set, and the standard errors leave that out. The potential feels no long-range field, and nothing keeps a film unpolarised. So a stack's barriers are for the film's middle, between faces whose own can differ by 2 eV. An insulator that is grown on a sheet may meet it quite differently, and its screening of the sheet's gap isn't included.", "A stack has a gap if r²SCAN gives it over 0.3 eV at its one k-point. The others are averaged in, and the mean is unsound if they are the majority.", "By our own rule, a cell is partly crystallised if its cations' strongest Bragg peak is over half a perfect crystal's. Glassy ones have 0.15 to 0.4 of it, and some lie between.", "The hybrid's gaps of these glasses can miss those of real films by about 2 eV either way. Silica's is 9.9 eV against a measured 8.9 (Afanas'ev and Stesmans, 2000).", "The quick quench leaves defects in some films, such as molecules of water, or silicon with under four anions."], "this_stack": {"electron_barrier_ev": 2.002, "hole_barrier_ev": 1.8, "r2scan_gap_at_one_k_point_ev": 2.414}, "mean_of_all_stacks": {"electron_barrier_ev": 2.48, "hole_barrier_ev": 1.322, "percent_with_a_gap": 93.75}, "partly_crystallised": false, "strongest_bragg_peak_of_the_cations": 0.27, "closest_pair_across_without_hydrogen": {"atoms": "S–O", "angstrom": 2.96}, "hydrogens_on_no_anion": 0, "oxygens_with_two_or_more_hydrogens": 0, "quench_ps": 15.0, "structure_from_learned_potential": {"lattice_angstrom": [[10.97, 0.0, 0.0], [-5.485, 9.5, 0.0], [0.0, 0.0, 23.392]], "sites_fractional": [["W", 0.1215, 0.6951, 0.0616], ["S", 0.7886, 0.3618, 0.9945], ["S", 0.7863, 0.3604, 0.1272], ["W", 0.2889, 0.0277, 0.0609], ["S", 0.9551, 0.6951, 0.9949], ["S", 0.9548, 0.6946, 0.1289], ["W", 0.1218, 0.195, 0.0608], ["S", 0.7886, 0.8606, 0.9956], ["S", 0.788, 0.8615, 0.1292], ["W", 0.288, 0.5285, 0.0615], ["S", 0.954, 0.1938, 0.9945], ["S", 0.9554, 0.195, 0.1277], ["W", 0.454, 0.8606, 0.0619], ["S", 0.1219, 0.5283, 0.9946], ["S", 0.1211, 0.5283, 0.128], ["W", 0.4553, 0.3616, 0.0613], ["S", 0.1211, 0.0274, 0.9945], ["S", 0.1236, 0.0296, 0.1273], ["W", 0.622, 0.6944, 0.0622], ["S", 0.2888, 0.3622, 0.9945], ["S", 0.2878, 0.3618, 0.1277], ["W", 0.7881, 0.0272, 0.0619], ["S", 0.456, 0.6948, 0.995], ["S", 0.4544, 0.6943, 0.1288], ["W", 0.6208, 0.1945, 0.0609], ["S", 0.2888, 0.8605, 0.9945], ["S", 0.2886, 0.8624, 0.1284], ["W", 0.7883, 0.5286, 0.0616], ["S", 0.4553, 0.1952, 0.9941], ["S", 0.4551, 0.1951, 0.1274], ["W", 0.9549, 0.8609, 0.062], ["S", 0.622, 0.5288, 0.9949], ["S", 0.621, 0.5272, 0.1285], ["W", 0.9549, 0.3616, 0.0611], ["S", 0.6214, 0.0272, 0.9954], ["S", 0.6206, 0.0282, 0.1278], ["Sc", 0.0289, 0.913, 0.3169], ["O", 0.7876, 0.5443, 0.7173], ["O", 0.0208, 0.6029, 0.2604], ["Sc", 0.8319, 0.0191, 0.2938], ["O", 0.9149, 0.9744, 0.3706], ["O", 0.3634, 0.2774, 0.2424], ["O", 0.7033, 0.5474, 0.3816], ["O", 0.0029, 0.0431, 0.2459], ["Sc", 0.8739, 0.6144, 0.6379], ["Sc", 0.2928, 0.5011, 0.5449], ["O", 0.7147, 0.06, 0.2481], ["Sc", 0.8553, 0.7189, 0.7637], ["O", 0.1902, 0.1196, 0.3379], ["O", 0.6083, 0.8318, 0.6666], ["O", 0.4776, 0.285, 0.451], ["Sc", 0.7086, 0.261, 0.2683], ["O", 0.6923, 0.7614, 0.7752], ["Sc", 0.5523, 0.2602, 0.641], ["O", 0.0305, 0.7511, 0.5805], ["Sc", 0.759, 0.7415, 0.5308], ["O", 0.4746, 0.9032, 0.4396], ["Sc", 0.2207, 0.568, 0.6839], ["Sc", 0.5145, 0.7547, 0.7497], ["Sc", 0.464, 0.8619, 0.6216], ["O", 0.4045, 0.57, 0.7032], ["O", 0.3192, 0.8864, 0.5737], ["O", 0.2476, 0.6461, 0.3522], ["Sc", 0.5536, 0.6144, 0.6384], ["O", 0.9055, 0.3439, 0.2385], ["Sc", 0.5346, 0.9681, 0.2927], ["Sc", 0.9235, 0.4823, 0.7421], ["Sc", 0.7991, 0.0508, 0.5352], ["Sc", 0.2686, 0.8016, 0.4162], ["O", 0.3752, 0.7429, 0.8205], ["Sc", 0.6802, 0.0347, 0.4147], ["O", 0.3377, 0.4187, 0.4738], ["O", 0.8506, 0.2796, 0.7137], ["O", 0.5323, 0.6475, 0.5503], ["Sc", 0.9645, 0.3562, 0.4764], ["O", 0.2007, 0.0513, 0.5563], ["O", 0.5128, 0.1105, 0.2452], ["Lu", 0.2821, 0.2949, 0.6721], ["O", 0.1785, 0.4525, 0.2554], ["Sc", 0.0444, 0.1685, 0.4004], ["O", 0.8938, 0.0465, 0.7301], ["O", 0.8387, 0.4292, 0.4554], ["O", 0.9204, 0.1863, 0.8274], ["O", 0.8838, 0.7845, 0.457], ["O", 0.7593, 0.4025, 0.6091], ["O", 0.5263, 0.6529, 0.4184], ["O", 0.5787, 0.943, 0.5483], ["Sc", 0.3281, 0.1271, 0.3989], ["Sc", 0.0837, 0.9246, 0.4955], ["Lu", 0.9328, 0.337, 0.6206], ["Sc", 0.5105, 0.7716, 0.4878], ["O", 0.2937, 0.6491, 0.4784], ["Sc", 0.5103, 0.4175, 0.2933], ["O", 0.283, 0.3378, 0.5814], ["O", 0.5092, 0.4129, 0.6522], ["O", 0.4983, 0.2094, 0.5587], ["O", 0.8883, 0.1505, 0.4539], ["Sc", 0.5484, 0.4912, 0.4487], ["O", 0.0939, 0.7205, 0.4717], ["O", 0.1071, 0.074, 0.66], ["O", 0.6494, 0.8943, 0.3445], ["O", 0.3579, 0.1186, 0.6877], ["O", 0.6774, 0.9031, 0.8802], ["Sc", 0.6981, 0.3448, 0.5246], ["Sc", 0.3446, 0.0994, 0.2747], ["Sc", 0.0303, 0.2629, 0.7507], ["O", 0.5585, 0.6142, 0.26], ["O", 0.845, 0.4174, 0.3406], ["O", 0.8445, 0.0987, 0.6218], ["Sc", 0.9013, 0.949, 0.6447], ["Sc", 0.3185, 0.2358, 0.5194], ["Sc", 0.7285, 0.0659, 0.6958], ["O", 0.1894, 0.2253, 0.7583], ["O", 0.6677, 0.1474, 0.3487], ["O", 0.5565, 0.0673, 0.6622], ["O", 0.9833, 0.8291, 0.6977], ["Sc", 0.6653, 0.3059, 0.3936], ["Lu", 0.3718, 0.615, 0.2798], ["Sc", 0.9087, 0.6292, 0.4292], ["O", 0.3107, 0.6516, 0.6039], ["Sc", 0.028, 0.4245, 0.3163], ["O", 0.3466, 0.4365, 0.3374], ["O", 0.3776, 0.7999, 0.2541], ["O", 0.3334, 0.9498, 0.3447], ["O", 0.7136, 0.8845, 0.468], ["O", 0.0206, 0.5535, 0.6627], ["O", 0.1651, 0.1241, 0.4537], ["Lu", 0.1759, 0.2634, 0.2711], ["O", 0.7614, 0.7128, 0.619], ["O", 0.9863, 0.2172, 0.3206], ["O", 0.9849, 0.6526, 0.7988], ["O", 0.0834, 0.462, 0.5466], ["O", 0.245, 0.9363, 0.7795], ["O", 0.6317, 0.1689, 0.4611], ["Sc", 0.4607, 0.0297, 0.51], ["Sc", 0.4273, 0.9995, 0.7362], ["O", 0.3322, 0.7966, 0.7081], ["O", 0.8237, 0.2517, 0.5412], ["Sc", 0.1619, 0.684, 0.5487], ["O", 0.8211, 0.769, 0.3006], ["Sc", 0.1927, 0.7286, 0.7891], ["Sc", 0.7874, 0.9637, 0.8111], ["O", 0.1209, 0.5178, 0.7631], ["O", 0.4885, 0.2501, 0.3411], ["Sc", 0.1242, 0.0236, 0.7479], ["O", 0.1186, 0.3578, 0.6706], ["O", 0.9673, 0.9209, 0.8146], ["O", 0.6055, 0.976, 0.7658], ["O", 0.2876, 0.9778, 0.4591], ["O", 0.9045, 0.9418, 0.5545], ["O", 0.0308, 0.7395, 0.3558], ["O", 0.1634, 0.918, 0.2555], ["O", 0.6969, 0.5349, 0.5075], ["Sc", 0.8405, 0.5877, 0.3024], ["Sc", 0.2019, 0.7763, 0.29], ["Sc", 0.2993, 0.5217, 0.4081], ["O", 0.0908, 0.3855, 0.4067], ["Sc", 0.7352, 0.784, 0.3863], ["O", 0.6879, 0.438, 0.2578], ["Lu", 0.1884, 0.9419, 0.6285], ["H", 0.659, 0.6839, 0.2629], ["H", 0.0025, 0.5446, 0.2267], ["H", 0.923, 0.2829, 0.2146], ["H", 0.0085, 0.9962, 0.2118], ["H", 0.4359, 0.7835, 0.8534], ["H", 0.9344, 0.2242, 0.8654], ["H", 0.007, 0.9134, 0.8502], ["H", 0.6629, 0.9528, 0.9108]]}, "structure_after_r2scan": {"lattice_angstrom": [[10.97, 0.0, 0.0], [-5.485, 9.5, 0.0], [0.0, 0.0, 23.392]], "sites_fractional": [["W", 0.0494, 0.6285, 0.0591], ["S", 0.7151, 0.2942, 0.9932], ["S", 0.7158, 0.2942, 0.1273], ["W", 0.2167, 0.9609, 0.0591], ["S", 0.8811, 0.6269, 0.9925], ["S", 0.8829, 0.6281, 0.127], ["W", 0.049, 0.1283, 0.059], ["S", 0.7148, 0.7937, 0.9931], ["S", 0.7167, 0.7953, 0.1277], ["W", 0.2164, 0.4617, 0.0597], ["S", 0.8819, 0.1281, 0.9925], ["S", 0.8836, 0.1284, 0.1265], ["W", 0.3826, 0.7944, 0.0602], ["S", 0.0496, 0.4613, 0.9922], ["S", 0.0508, 0.4634, 0.1258], ["W", 0.3824, 0.2944, 0.0604], ["S", 0.0486, 0.9604, 0.9921], ["S", 0.0494, 0.9604, 0.125], ["W", 0.5498, 0.628, 0.0607], ["S", 0.2169, 0.2952, 0.9927], ["S", 0.2141, 0.2938, 0.1271], ["W", 0.7158, 0.961, 0.0601], ["S", 0.3839, 0.6283, 0.9931], ["S", 0.3825, 0.6277, 0.1277], ["W", 0.5487, 0.1275, 0.0606], ["S", 0.217, 0.7945, 0.9921], ["S", 0.2155, 0.7945, 0.1268], ["W", 0.7155, 0.4611, 0.0603], ["S", 0.3836, 0.1288, 0.9928], ["S", 0.381, 0.1265, 0.1271], ["W", 0.8812, 0.7934, 0.0595], ["S", 0.5491, 0.4613, 0.9933], ["S", 0.5492, 0.4608, 0.1277], ["W", 0.8829, 0.2951, 0.0598], ["S", 0.5487, 0.9615, 0.9935], ["S", 0.5491, 0.9608, 0.1275], ["Sc", 0.0455, 0.9316, 0.3175], ["O", 0.8111, 0.5639, 0.7186], ["O", 0.036, 0.6179, 0.2616], ["Sc", 0.8464, 0.0328, 0.2931], ["O", 0.9326, 0.9932, 0.3711], ["O", 0.3785, 0.2965, 0.2414], ["O", 0.7238, 0.5706, 0.3825], ["O", 0.02, 0.0619, 0.2454], ["Sc", 0.896, 0.6327, 0.6394], ["Sc", 0.3134, 0.5194, 0.545], ["O", 0.7291, 0.0745, 0.2475], ["Sc", 0.8823, 0.7393, 0.7646], ["O", 0.2084, 0.1392, 0.3376], ["O", 0.6286, 0.8479, 0.6676], ["O", 0.4999, 0.3052, 0.4508], ["Sc", 0.7188, 0.2803, 0.2692], ["O", 0.7179, 0.781, 0.7762], ["Sc", 0.5753, 0.2776, 0.6422], ["O", 0.0514, 0.7683, 0.5809], ["Sc", 0.7811, 0.7609, 0.5321], ["O", 0.4952, 0.9221, 0.4402], ["Sc", 0.2426, 0.5858, 0.6846], ["Sc", 0.5385, 0.7704, 0.7503], ["Sc", 0.4857, 0.8799, 0.6226], ["O", 0.4257, 0.5851, 0.7036], ["O", 0.3403, 0.904, 0.5742], ["O", 0.2688, 0.6681, 0.353], ["Sc", 0.5745, 0.6303, 0.6383], ["O", 0.9139, 0.3565, 0.2382], ["Sc", 0.5508, 0.9849, 0.2927], ["Sc", 0.9456, 0.4999, 0.7433], ["Sc", 0.8193, 0.0695, 0.5356], ["Sc", 0.2902, 0.8212, 0.4168], ["O", 0.4003, 0.7565, 0.8211], ["Sc", 0.6995, 0.0535, 0.4149], ["O", 0.3553, 0.4355, 0.4736], ["O", 0.8714, 0.2979, 0.7145], ["O", 0.5543, 0.6653, 0.5501], ["Sc", 0.9844, 0.3745, 0.4765], ["O", 0.2228, 0.0701, 0.5565], ["O", 0.5276, 0.1276, 0.2454], ["Lu", 0.3055, 0.3149, 0.6734], ["O", 0.1909, 0.4693, 0.2553], ["Sc", 0.0632, 0.1867, 0.4], ["O", 0.9139, 0.065, 0.7304], ["O", 0.8589, 0.4477, 0.4553], ["O", 0.9436, 0.2047, 0.8279], ["O", 0.9053, 0.8053, 0.4579], ["O", 0.7806, 0.4204, 0.6102], ["O", 0.5448, 0.6715, 0.4188], ["O", 0.5997, 0.9617, 0.549], ["Sc", 0.3474, 0.1457, 0.3982], ["Sc", 0.1053, 0.9449, 0.4954], ["Lu", 0.954, 0.3551, 0.6212], ["Sc", 0.5313, 0.7902, 0.4884], ["O", 0.3142, 0.6683, 0.4791], ["Sc", 0.5248, 0.4364, 0.2925], ["O", 0.3114, 0.3601, 0.5823], ["O", 0.5327, 0.4295, 0.6541], ["O", 0.5198, 0.2281, 0.5596], ["O", 0.908, 0.1691, 0.454], ["Sc", 0.5685, 0.5111, 0.4496], ["O", 0.1151, 0.7402, 0.4717], ["O", 0.1296, 0.0944, 0.6604], ["O", 0.666, 0.912, 0.3448], ["O", 0.3742, 0.1319, 0.6907], ["O", 0.702, 0.932, 0.881], ["Sc", 0.7195, 0.3648, 0.5254], ["Sc", 0.3593, 0.1175, 0.2739], ["Sc", 0.0545, 0.2841, 0.7516], ["O", 0.5738, 0.6345, 0.26], ["O", 0.8583, 0.4346, 0.3405], ["O", 0.8643, 0.1176, 0.6223], ["Sc", 0.9238, 0.9702, 0.646], ["Sc", 0.3408, 0.2547, 0.5197], ["Sc", 0.7503, 0.0859, 0.6969], ["O", 0.2114, 0.2433, 0.7592], ["O", 0.6811, 0.1639, 0.3491], ["O", 0.5755, 0.0837, 0.663], ["O", 0.0106, 0.8485, 0.6981], ["Sc", 0.6827, 0.3233, 0.3947], ["Lu", 0.3846, 0.6321, 0.2795], ["Sc", 0.9281, 0.6487, 0.43], ["O", 0.3332, 0.6698, 0.6045], ["Sc", 0.0393, 0.4373, 0.3168], ["O", 0.3621, 0.4546, 0.3368], ["O", 0.3911, 0.8173, 0.2541], ["O", 0.3495, 0.9692, 0.345], ["O", 0.7338, 0.9031, 0.4686], ["O", 0.0431, 0.5721, 0.6641], ["O", 0.185, 0.1421, 0.4535], ["Lu", 0.19, 0.2803, 0.27], ["O", 0.783, 0.7309, 0.6203], ["O", 0.9998, 0.2327, 0.3203], ["O", 0.0104, 0.6715, 0.7992], ["O", 0.1047, 0.4802, 0.5472], ["O", 0.2711, 0.9517, 0.7831], ["O", 0.6524, 0.1871, 0.4622], ["Sc", 0.4814, 0.0476, 0.511], ["Sc", 0.4495, 0.0144, 0.7379], ["O", 0.3519, 0.8117, 0.7092], ["O", 0.8448, 0.2712, 0.5416], ["Sc", 0.1834, 0.7021, 0.5488], ["O", 0.838, 0.7896, 0.3003], ["Sc", 0.2172, 0.7444, 0.7912], ["Sc", 0.8142, 0.9828, 0.8112], ["O", 0.1419, 0.531, 0.7639], ["O", 0.5075, 0.2709, 0.3402], ["Sc", 0.1559, 0.0436, 0.7481], ["O", 0.14, 0.3749, 0.6707], ["O", 0.9948, 0.9413, 0.8144], ["O", 0.6262, 0.9919, 0.7663], ["O", 0.3097, 0.9987, 0.4595], ["O", 0.9259, 0.9612, 0.5558], ["O", 0.0461, 0.7584, 0.3559], ["O", 0.1785, 0.9355, 0.2556], ["O", 0.7191, 0.5542, 0.5078], ["Sc", 0.8565, 0.6072, 0.3029], ["Sc", 0.2165, 0.7936, 0.2906], ["Sc", 0.3184, 0.5407, 0.408], ["O", 0.1086, 0.405, 0.4056], ["Sc", 0.753, 0.8016, 0.3869], ["O", 0.7041, 0.4592, 0.2575], ["Lu", 0.2081, 0.9587, 0.6287], ["H", 0.6743, 0.7039, 0.2629], ["H", 0.0177, 0.557, 0.2287], ["H", 0.9203, 0.2833, 0.2182], ["H", 0.027, 0.0109, 0.2129], ["H", 0.465, 0.8023, 0.8525], ["H", 0.9568, 0.2413, 0.8661], ["H", 0.0348, 0.9329, 0.8498], ["H", 0.6778, 0.9903, 0.9033]]}, "definitions": "The barrier for holes is the channel's valence edge less the insulator's, and that for electrons is the insulator's conduction edge less the channel's. By our own rule, the glass's valence edge passes over one filled level for every 20 anions, which in oxides usually puts it 0.2 to 0.7 eV under the highest, and with nitrogen can put it further. Its conduction edge passes over up to as many empty levels that are spread over fewer than ten atoms.", "run_times": ["r²SCAN and HSE06 on the channel in our DFT code, 2 runs (3 to 12 atoms): 22 to 28 s each on 16 vCPUs (AMD EPYC, Intel Xeon).", "melt, quench and vibrations of the glass with PET-MAD, 6 runs (105 atoms): 1,965 to 2,564 s each on 4 vCPUs (AMD EPYC).", "r²SCAN relaxation of the glass in our DFT code, 6 runs (105 atoms): 115 to 315 s each on 16 vCPUs (AMD EPYC).", "levels of the glass in our DFT code, once with HSE06 and twice with dielectric-dependent PBE0, 6 runs (105 atoms): 266 to 938 s each on 16 vCPUs (AMD EPYC, Intel Xeon).", "melt and quench of the film with PET-MAD, 16 runs (132 atoms): 1,989 to 4,510 s each on 4 vCPUs (AMD EPYC).", "relaxation of the sheet on the film with PET-MAD and D3, 16 runs (168 atoms): 335 to 875 s each on 4 vCPUs (AMD EPYC, Intel Xeon).", "r²SCAN+rVV10 relaxation of the stack in our DFT code, 16 runs (168 atoms): 76 to 1,269 s each on 16 vCPUs (AMD EPYC, Intel Xeon)."]}